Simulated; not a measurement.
{"formula": "Ti6Be23", "space_group": "Fm-3m", "property": "magnetic ground state among collinear orders", "method": {"name": "r²SCAN", "program": "dft", "known_error": "On metals with no moment on V to Ni or in an f shell in our tests, it told rightly whether a magnet has a net moment or is an antiferromagnet in 4 of 7, gave moments to 7 of 18 that have no magnetic order, and made weak magnets' moments several times too large. Its competing phases and elements may have used any of our builds. Put on one zero, their energies agreed within 0.13 meV per atom in nine of ten, but about one magnetic run in fifty ended in another state."}, "notes": ["The moments are spins alone, and a site's is that within a sphere whose radius is about 0.4 of its atom's shortest bond.", "The polarisation is averaged over about 0.1 eV."], "caution": "Some of these results are doubtful; see the notes after them.", "values": {"magnetic_order": "ferromagnetic", "kind_of_order_is_decided_in_this_method": true, "net_moment_μB_per_formula_unit": 2.76, "magnetisation_T": 0.11, "site_moments_μB": {"Ti": 0.32}, "spin_polarisation_at_fermi_level_percent": 43, "list_of_orders": [{"order": "parallel spins", "energy_meV_per_magnetic_atom": 0}, {"order": "spins opposed in half of the Ti–Ti pairs at 4.47 Å", "energy_meV_per_magnetic_atom": 7.5}, {"order": "spins opposed in 2/3 of the Ti–Ti pairs at 4.47 Å", "energy_meV_per_magnetic_atom": 11.5}, {"order": "no moments", "energy_meV_per_magnetic_atom": 17.9}]}, "structure": {"cell": {"a": 10.421}, "sites": [["Ti", "24e", 0.3036, 0, 0], ["Be", "4a", 0, 0, 0], ["Be", "24d", 0, 0.25, 0.25], ["Be", "32f", 0.124, 0.124, 0.124], ["Be", "32f", 0.3251, 0.3251, 0.3251]], "relaxed_in": "r²SCAN", "starting_structure": "a calculated one from the Alexandria database"}, "ground_state": {"method": "r²SCAN", "program": "dft", "energy_above_hull_meV_per_atom": 7}, "notes_on_the_results": {"notes": ["By their coarse meshes of k-points, the list's energies can be several meV off.", "DFT often gives a metal weak moments that the real one lacks, so this one's may not be real.", "This is the lowest state found from eight collinear starts. The list's distances and energies, per Ti, are from rougher runs with fewer k-points, on the structure relaxed from parallel spins. With the full k-points, and relaxed only where that promised a gain, the best other state lies 7.7 meV per Ti higher."]}}